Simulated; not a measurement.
{"formula": "Sn2VF6", "space_group": "C2/m", "property": "Mössbauer parameters", "of": {"nucleus": "119Sn"}, "method": {"name": "r²SCAN+rVV10", "program": "dft", "known_error": "In our tests its isomer shifts missed 27 measured ones by 0.12 mm/s on average, and its splittings were typically a quarter off, and too large for tin(II)."}, "notes": ["The parameters are for atoms at rest. Velocities are for the γ ray of 23.87 keV. They are calculated without the U, on the structure and in the magnetic order that r²SCAN+U+rVV10 gave. The splitting has the sign of eQVzz, for the excited level's tabulated quadrupole moment Q of −132 mb (Stone, IAEA, INDC(NDS)-0833, 2021).", "The hyperfine field rests on the calculated magnetic order, leaves out its orbital and dipolar parts, and isn't given as a value. At Sb in Pd₂MnSb it was 15% too large (Phys. Rev. C 13, OSTI 7362589).", "The isomer shift is against CaSnO₃ or SnO₂, from the density at the nucleus by a straight line that is fitted to the measured shifts of 27 sites. How well it ranks similar crystals hasn't been tested.", "Spin–orbit coupling is left out, which can move the gradients at and beside Sn. In our tests it moved some heavy elements' by next to nothing, and Bi's in Bi₂Se₃ by over half.", "The gradients are those of the magnetic state, whose order, uneven filling of the orbitals or slight distortion can give a site a gradient or an asymmetry that the structure's symmetry forbids.", "The remaining notes are on the crystal's structure and ground state.", "In our tests on five chlorides and bromides, the gap in r²SCAN with a U was up to 1.5 eV too narrow. We have tested no fluoride, whose gap may be several eV too narrow.", "r²SCAN+U+rVV10 can choose the wrong magnetic order, or give one to a crystal that really has none."], "caution": "The crystal's structure or ground state is in some doubt; see the notes after the results.", "structure": {"cell": {"a": 9.569, "b": 3.455, "c": 8.131, "beta": 102.05}, "sites": [["Sn", "4i", 0.2104, 0, 0.6936], ["V", "2a", 0, 0, 0], ["F", "4i", 0.1334, 0, 0.2354], ["F", "4i", 0.3514, 0, 0.5163], ["F", "4i", 0.3787, 0, 0.0309]], "relaxed_in": "r²SCAN+U+rVV10 (U = 1 eV on V)", "starting_structure": "a calculated one from the Alexandria database"}, "values": {"sites": {"Sn": {"isomer_shift_mm_per_s": 3.9, "quadrupole_splitting_mm_per_s": 1.42, "Vzz_1e21_V_per_m2": -16.8, "asymmetry": 0.34, "Vzz_axis": "towards a neighbouring F", "contact_hyperfine_field_T": null}}}, "ground_state": {"method": "r²SCAN+U+rVV10", "program": "dft", "energy_above_hull_meV_per_atom": 105, "magnetic_order": "antiferromagnetic", "kind_of_order_is_decided_in_this_method": false}, "notes_on_the_results": {"notes": ["At Sn the calculation gives a contact hyperfine field of size 15.1 T.", "By Löwdin's projections, Sn's valence shell holds 1.80 s and 1.10 p electrons, of which the p orbital along the axis of Vzz holds 0.47 electrons, and the two across it 0.32 each on average. These counts move charge from anions to cations, so they compare only between sites with like neighbours, and to about 0.03 electron. In our tests an imbalance of under 0.2 electron followed the gradient poorly. In a few test crystals an s electron was worth about +3.6 mm/s of shift, and a p electron −0.4.", "The remaining notes are on the crystal's structure and ground state.", "The magnetic order is undecided, since the lowest states are too close to rank with confidence.", "The gap depends on the order: in r²SCAN+U+rVV10 and on the same k-points, another state, with a net moment of 3.0 μB per formula unit, has a gap that is 0.12 eV narrower."]}, "run_times": {"this_property": ["r²SCAN+rVV10 single point (18 atoms, 36 k-points, spin-polarised): 12 s on 4 vCPUs (AMD EPYC).", "r²SCAN+rVV10 single point (18 atoms, 140 k-points, spin-polarised): 11 s on 16 vCPUs (AMD EPYC).", "r²SCAN+rVV10 single point with electric field gradients (18 atoms, 140 k-points, spin-polarised): 22 s on 16 vCPUs (AMD EPYC).", "r²SCAN+rVV10 single point (18 atoms, 140 k-points, spin-polarised): 23 s on 16 vCPUs (AMD EPYC).", "Together these used 16 vCPU-minutes."]}}